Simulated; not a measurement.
{"formula": "Rb3CeY2Te6", "space_group": "C2/m", "property": "band gap", "method": {"name": "HSE06, without phonons or spin–orbit coupling", "program": "dft", "known_error": "We have no test on such magnets, and in our tests on 44 magnetic insulators of 3d metals HSE06 missed the measured gap by 0.7 eV on average."}, "notes": ["The least direct gap is taken within one spin.", "Spin–orbit coupling, which is left out, splits a partly filled f shell, and may change this gap markedly.", "Coordinates of k are in the reciprocal axes of the conventional cell.", "The remaining notes are on the crystal's structure and ground state.", "r²SCAN leaves the 4f electron of trivalent Ce at the Fermi level, which can make an insulator a metal. A partly filled 4f shell has several states in r²SCAN, and a calculation can end in one that is up to 0.1 eV per atom above the lowest.", "r²SCAN+rVV10 can choose the wrong magnetic order, or give one to a crystal that really has none."], "caution": "The crystal's structure or ground state is in some doubt; see the notes after the results.", "values": {"band_gap_eV": 2.07, "gap_type": "between opposite spins", "valence_top_at": "Γ", "conduction_bottom_at": "zone-boundary point k = (0, 1, 0)", "least_direct_gap_eV": 2.65, "least_direct_gap_at": "zone-boundary point k = (0, 1, 0)", "band_gap_with_spin_orbit_eV": null}, "structure": {"cell": {"a": 7.88, "b": 13.65, "c": 8.83, "beta": 107.32}, "sites": [["Rb", "2a", 0, 0, 0], ["Rb", "4g", 0, 0.3362, 0], ["Ce", "2d", 0, 0.5, 0.5], ["Y", "4h", 0, 0.167, 0.5], ["Te", "4i", 0.2255, 0, 0.7031], ["Te", "8j", 0.2393, 0.329, 0.7044]], "relaxed_in": "r²SCAN+rVV10", "starting_structure": "a calculated one from the Alexandria database"}, "ground_state": {"method": "r²SCAN+rVV10", "program": "dft", "energy_above_hull_meV_per_atom": 2, "band_gap_eV": 1.04, "band_gap_with_spin_orbit_eV": 0.98, "magnetic_order": "ferromagnetic", "kind_of_order_is_decided_in_this_method": false}, "notes_on_the_results": {"notes": ["The valence top is in the minority spin, and the conduction bottom in the other.", "HSE06 with spin–orbit coupling isn't set up here for magnets. The change that the coupling makes in r²SCAN+rVV10 would leave a gap of 2.01 eV, but what it does to this partly filled shell there needn't hold in HSE06.", "The remaining notes are on the crystal's structure and ground state.", "The magnetic order is undecided, since the lowest states are too close to rank with confidence.", "The magnetic order is in doubt, since the runs that ranked the orders may have filled the orbitals differently."]}, "run_times": {"this_property": ["HSE06 single point with band energies, with its SCF unconverged (12 atoms, 3×3×3 k-mesh, bands at 8 k-points, spin-polarised): 2.3 min on 16 vCPUs (Intel Xeon).", "HSE06 single point with band energies (12 atoms, 3×3×3 k-mesh, bands at 8 k-points, spin-polarised): 8.0 min on 16 vCPUs (AMD EPYC).", "Together these used 2.7 vCPU-hours."]}}